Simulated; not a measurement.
{"formula": "TiVS2", "space_group": "Pmma", "property": "orbital make-up of the electronic states", "method": {"name": "r²SCAN, with Löwdin's projections of the states", "program": "our DFT code", "known_error": "In our tests on 61 crystals, our DFT code and VASP agreed within 0.05 eV on a centre and 1 point on a share nine times in ten, but another choice of orbitals often changes a share by 10 to 60% of itself, and typically moves a centre by 0.1 eV, or by 0.3 for an early metal's d and 0.7 for a metal's p."}, "notes": ["Our DFT code projects the states on free atoms' orbitals, made orthogonal by Löwdin's method, and our own script averages over energy, so counts and shares are approximate.", "A shell's centre is the mean energy of the middle 80% of its filled states, over all its element's atoms, and its marks are the means around their 10% and 90% points. Its count includes its share of the bonds, so a formally empty shell has one too.", "Energies are from the Fermi level, and states are counted down to −17 eV. A shell may have gaps between its marks, so its centre is a mean and needn't be a level. Weight in a distant band can pull a mark far out, and the centre too.", "Densities of states are of both spins, and are converged to about 5%, except beside narrow peaks and in dips. Those at the Fermi level are averaged over about 0.1 eV, so beside a steep edge they take in its tail.", "The rest of the states lies in shells that aren't named, such as most elements' outer s, or in no orbital, as between the atoms. Most metals' empty p shells aren't projected on, so their neighbours' counts and shares take in part of that weight.", "The remaining notes are on the crystal's structure and ground state.", "Without a U, r²SCAN can turn an insulating sulfide or selenide with moments into a metal, as r²SCAN did GaV₄S₈ in our tests, though most such metals had no gap in HSE06 either.", "r²SCAN can give a metal moments that are too large, or that the real one lacks, and can choose the wrong order."], "values": {"filled_shells": {"Ti 3d": {"electrons_per_atom": 2.9, "centre_eV": -2.4, "lower_mark_eV": -7.5, "upper_mark_eV": -0.2}, "V 3d": {"electrons_per_atom": 3.9, "centre_eV": -2.12, "lower_mark_eV": -5.8, "upper_mark_eV": -0.6}, "S 3p": {"electrons_per_atom": 4.8, "centre_eV": -5.26, "lower_mark_eV": -6.9, "upper_mark_eV": -3.6}}, "states_at_the_fermi_level_per_eV_per_atom": 0.36, "mean_states_per_eV_per_atom_in_ranges_from_the_fermi_level": {"−1.5 to 0 eV": 0.65, "−0.3 to 0 eV": 0.53, "0 to 0.3 eV": 0.48, "0 to 1.5 eV": 0.6}, "shares_at_the_fermi_level_percent": {"Ti 3d": 70, "V 3d": 17, "S 3p": 8, "the rest": 5}, "states_at_the_fermi_level_per_eV_per_atom_of_its_element": {"Ti 3d": 1.01, "V 3d": 0.24, "S 3p": 0.057}}, "structure": {"cell": {"a": 6.006, "b": 3.558, "c": 5.899}, "sites": [["Ti", "2a", 0, 0, 0], ["V", "2d", 0, 0.5, 0.5], ["S", "2e", 0.25, 0, 0.3431], ["S", "2f", 0.25, 0.5, 0.838]], "relaxed_in": "r²SCAN", "starting_structure": "a calculated one from the Alexandria database"}, "ground_state": {"method": "r²SCAN", "program": "our DFT code", "energy_above_hull_meV_per_atom": 81, "magnetic_order": "antiferromagnetic"}, "notes_on_the_results": {"notes": ["Within 1.5 eV of the Fermi level the density of states, per eV and atom and averaged over about 0.1 eV, is highest (1.15) at the upper end of that range. Within 1.5 eV of the Fermi level it is lowest (0.18) at +0.40 eV.", "The remaining notes are on the crystal's structure and ground state.", "The crystal's relaxation began in space group Pmc2_1 with 8 atoms in the primitive cell, and ended within 0.03 Å of the higher symmetry of space group Pmma."]}, "run_times": {"this_property": ["Our DFT code, r²SCAN single point with density of states (8 atoms, 360 k-points, 2,178-point k-mesh for the density of states, spin-polarised): 54 s on 16 vCPUs (AMD EPYC)."]}}